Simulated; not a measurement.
{"formula": "V6IrSb", "space_group": "Pm-3", "property": "Mössbauer parameters", "of": {"nucleus": "121Sb"}, "method": {"name": "r²SCAN", "program": "dft", "known_error": "In our tests its isomer shifts missed 16 measured ones by 0.5 mm/s on average, and its quadrupole couplings missed 83 measured ones of various elements, three of them Sb's, by 10% in the median."}, "notes": ["The parameters are for atoms at rest. Velocities are for the γ ray of 37.13 keV.", "The isomer shift is against InSb, from the density at the nucleus by a straight line that is fitted to the measured shifts of 16 sites. In our tests that line put InSb itself at +0.47 mm/s, and not at zero. How well it ranks similar crystals hasn't been tested.", "The values leave out spin–orbit coupling."], "structure": {"cell": {"a": 4.839}, "sites": [["V", "6f", 0.2403, 0, 0.5], ["Ir", "1a", 0, 0, 0], ["Sb", "1b", 0.5, 0.5, 0.5]], "relaxed_in": "r²SCAN", "starting_structure": "a calculated one from the Open Quantum Materials Database"}, "values": {"sites": {"Sb": {"isomer_shift_mm_per_s": 3.28, "quadrupole_coupling_mm_per_s": 0}}}, "ground_state": {"method": "r²SCAN", "program": "dft", "energy_above_hull_meV_per_atom": 83, "magnetic_order": "none"}, "notes_on_the_results": {"notes": ["By Löwdin's projections, Sb's valence shell holds 1.46 s and 3.78 p electrons. These counts move charge from anions to cations, so they compare only between sites with like neighbours, and to about 0.03 electron. In a few test crystals an s electron was worth about −19 mm/s of shift, and a p electron +1."]}, "run_times": {"this_property": ["r²SCAN single point with electric field gradients (8 atoms, 3,456 k-points): 10 s on 16 vCPUs (AMD EPYC).", "r²SCAN single point with electric field gradients (8 atoms, 13×13×13 k-mesh): 21 s on 4 vCPUs (Intel Xeon).", "r²SCAN single point (8 atoms, 864 k-points): 19 s on 4 vCPUs (Intel Xeon).", "Together these used 5.3 vCPU-minutes."]}}